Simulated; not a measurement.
{"material": "amorphous Hf₀.₇Al₀.₃O₁.₃₅N₀.₃₄ on GaN", "family": "amorphous insulators on GaN and silicon carbide", "design": {"channel": "GaN", "host": "Hf", "guest": "Al", "share": 0.3, "nitrogen": 0.2}, "what": "one cell of amorphous Hf₀.₇Al₀.₃O₁.₃₅N₀.₃₄", "formula": "Al12Hf28N14O53", "method": "Quenched from the melt with the learned potential PET-MAD, which also gave the vibrations, and relaxed with its cell in r²SCAN (our DFT code). The gap with vibrations is from one snapshot, so its difference from the gap at rest is noisy. A gap is at Γ. It passes over one filled level for every 20 anions, and up to as many empty ones that are spread over fewer than ten atoms. The optical permittivity is from r²SCAN in VASP.", "check_against_measurements": {"summary": "Barriers for holes were compared with 18 photoemission values from three groups, mostly of simple oxides on GaN. A change of insulator within one group's values was 0.63 eV off, against 1.03 eV for predicting no change, but among the metal oxides alone it was hardly better than predicting no change. Barriers for electrons failed the same check (1.6 eV off, no better than no change), and oxynitrides, the interface's own dipole and the other properties are unchecked.", "properties": {"barrier for holes": {"bar": "missed, with an error in a change of 0.63 eV, where 0.5 was allowed and predicting no change gives 1.03", "least_change_taken_as_resolved": "0.65 eV"}}, "failed": {"barrier for electrons": "an error in a change of 1.63 eV, against a bar of 0.50 and 1.60 for predicting no change"}}, "known_limit": "Against 12 measured cases on GaN and SiC, ten of this method's conduction edges were within about 0.8 eV, as often high as low. MgO's was about 3 eV too low, and that of an oxide of Al and Ti 1.5 eV too high. So a change in the barrier for electrons between insulators was no better than predicting none.", "caveats": ["By our own rule, a cell is partly crystallised if its cations' strongest Bragg peak is over half a perfect crystal's. Glassy ones have 0.15 to 0.4 of it, and some lie between.", "The hybrid's gaps of these glasses can miss those of real films by about 2 eV either way. Silica's is 9.9 eV against a measured 8.9 (Afanas'ev and Stesmans, 2000), and MgO's barriers on GaN are 2.3 eV for holes and 0.1 for electrons, against a measured 1.2 and 2.8 (Supardan and colleagues, 2019)."], "quench_ps": 13.8, "partly_crystallised": false, "density_g_cm3": 7.861, "optical_permittivity_zz": 4.333, "gap_ev": {"r2scan": 3.605, "hse06": 4.469, "dielectric_dependent_pbe0": 5.056, "dielectric_dependent_pbe0_with_vibrations": 4.398}, "cations": {"Al": {"anions_around": 4.583, "median_bond_angstrom": 1.837}, "Hf": {"anions_around": 6.214, "median_bond_angstrom": 2.14}}, "largest_force_left_ev_angstrom": 0.033, "structure_from_learned_potential": {"lattice_angstrom": [[11.034, 0.0, 0.0], [0.0, 11.034, 0.0], [0.0, 0.0, 11.034]], "sites_fractional": [["Hf", 0.9184, 0.3655, 0.9949], ["Hf", 0.9092, 0.4172, 0.6295], ["Al", 0.5626, 0.0411, 0.1608], ["Hf", 0.0852, 0.9432, 0.8414], ["O", 0.5679, 0.0294, 0.5273], ["Hf", 0.2235, 0.531, 0.5973], ["Hf", 0.303, 0.8016, 0.1824], ["Hf", 0.164, 0.2958, 0.3084], ["N", 0.8081, 0.7561, 0.5397], ["O", 0.5899, 0.2629, 0.5194], ["O", 0.4485, 0.0941, 0.0597], ["Hf", 0.2798, 0.8042, 0.607], ["O", 0.1287, 0.9448, 0.6323], ["Hf", 0.4814, 0.5362, 0.0495], ["N", 0.2257, 0.4538, 0.4123], ["O", 0.7593, 0.0957, 0.4021], ["O", 0.5477, 0.5078, 0.4009], ["O", 0.2644, 0.2908, 0.9352], ["O", 0.7613, 0.8377, 0.3186], ["Hf", 0.5817, 0.7758, 0.2592], ["O", 0.93, 0.3419, 0.8042], ["Al", 0.65, 0.6759, 0.8873], ["N", 0.6204, 0.5575, 0.7107], ["N", 0.7876, 0.7501, 0.9696], ["O", 0.0017, 0.1057, 0.8081], ["Hf", 0.2329, 0.0959, 0.5845], ["Hf", 0.9356, 0.6939, 0.8709], ["Hf", 0.8278, 0.165, 0.8112], ["O", 0.3332, 0.9567, 0.5059], ["Al", 0.6957, 0.2727, 0.1232], ["Al", 0.8494, 0.7192, 0.3795], ["O", 0.1071, 0.7601, 0.9016], ["O", 0.7343, 0.0396, 0.6853], ["N", 0.7667, 0.2658, 0.9605], ["O", 0.6763, 0.7833, 0.7594], ["O", 0.672, 0.6157, 0.2253], ["Al", 0.1313, 0.1976, 0.8824], ["O", 0.0085, 0.7677, 0.3853], ["O", 0.9219, 0.7652, 0.148], ["Hf", 0.7262, 0.931, 0.4859], ["Al", 0.7393, 0.6664, 0.6607], ["O", 0.5261, 0.9918, 0.8012], ["O", 0.2774, 0.8987, 0.7863], ["O", 0.1276, 0.708, 0.5908], ["Al", 0.678, 0.9368, 0.7995], ["Al", 0.466, 0.9667, 0.4143], ["O", 0.3387, 0.6847, 0.4746], ["Hf", 0.8158, 0.9266, 0.0778], ["O", 0.1441, 0.1762, 0.456], ["N", 0.8839, 0.5731, 0.3089], ["Hf", 0.9849, 0.8256, 0.5791], ["O", 0.7658, 0.0071, 0.9128], ["O", 0.6759, 0.2984, 0.2896], ["O", 0.9447, 0.8465, 0.7576], ["O", 0.2439, 0.188, 0.1878], ["Hf", 0.7294, 0.4691, 0.3283], ["Hf", 0.3778, 0.9955, 0.9172], ["O", 0.8725, 0.596, 0.7303], ["O", 0.4402, 0.4535, 0.8717], ["O", 0.8079, 0.4112, 0.1455], ["N", 0.1972, 0.6543, 0.2459], ["O", 0.9228, 0.9733, 0.4978], ["O", 0.0894, 0.4405, 0.2016], ["Hf", 0.0684, 0.5648, 0.351], ["O", 0.0294, 0.5064, 0.533], ["Hf", 0.5758, 0.4385, 0.5669], ["Al", 0.2086, 0.5276, 0.1353], ["N", 0.35, 0.8511, 0.0139], ["O", 0.9354, 0.9872, 0.2253], ["O", 0.487, 0.6753, 0.9033], ["O", 0.5193, 0.0917, 0.3107], ["O", 0.4909, 0.2334, 0.8235], ["Hf", 0.8156, 0.6091, 0.1065], ["O", 0.0402, 0.2334, 0.0119], ["Al", 0.4579, 0.5698, 0.7554], ["Al", 0.0188, 0.8479, 0.2434], ["O", 0.9528, 0.5481, 0.9878], ["Hf", 0.0745, 0.0851, 0.1346], ["N", 0.4029, 0.4506, 0.6291], ["Hf", 0.3361, 0.3229, 0.7558], ["O", 0.1982, 0.0596, 0.9517], ["N", 0.0086, 0.2095, 0.2632], ["N", 0.6654, 0.5358, 0.9788], ["O", 0.6233, 0.8935, 0.1266], ["Hf", 0.2903, 0.7237, 0.8924], ["O", 0.3371, 0.4286, 0.1724], ["O", 0.5676, 0.8348, 0.4326], ["Hf", 0.3739, 0.2657, 0.0749], ["O", 0.2766, 0.5819, 0.0038], ["O", 0.3879, 0.1838, 0.618], ["O", 0.1568, 0.9205, 0.2059], ["N", 0.4438, 0.6598, 0.1957], ["Hf", 0.5648, 0.1479, 0.671], ["O", 0.7646, 0.4625, 0.5143], ["N", 0.545, 0.3412, 0.0658], ["Al", 0.6267, 0.1822, 0.3876], ["O", 0.4235, 0.8956, 0.272], ["O", 0.698, 0.2793, 0.7272], ["Hf", 0.3683, 0.5638, 0.347], ["O", 0.7041, 0.1091, 0.1378], ["O", 0.9868, 0.968, 0.0038], ["N", 0.3262, 0.6648, 0.7192], ["Hf", 0.6212, 0.3685, 0.8854], ["O", 0.1793, 0.4247, 0.7282], ["O", 0.2036, 0.1841, 0.7404], ["Hf", 0.9381, 0.1389, 0.4162], ["O", 0.9181, 0.2589, 0.547]]}, "structure_after_r2scan": {"lattice_angstrom": [[11.02, -0.071, -0.041], [-0.071, 11.128, -0.213], [-0.041, -0.213, 10.97]], "sites_fractional": [["Hf", 0.9388, 0.3688, 0.0188], ["Hf", 0.9074, 0.4123, 0.6437], ["Al", 0.5581, 0.0424, 0.1635], ["Hf", 0.0854, 0.936, 0.8376], ["O", 0.568, 0.0275, 0.533], ["Hf", 0.2256, 0.5143, 0.606], ["Hf", 0.3022, 0.796, 0.1804], ["Hf", 0.1491, 0.3055, 0.2992], ["N", 0.806, 0.7564, 0.5258], ["O", 0.5931, 0.2629, 0.5257], ["O", 0.4447, 0.0953, 0.0636], ["Hf", 0.2786, 0.7983, 0.599], ["O", 0.1328, 0.9375, 0.6281], ["Hf", 0.4709, 0.5366, 0.0453], ["N", 0.2178, 0.4617, 0.4062], ["O", 0.7591, 0.099, 0.4084], ["O", 0.5491, 0.5049, 0.397], ["O", 0.267, 0.2806, 0.9364], ["O", 0.7584, 0.8617, 0.3163], ["Hf", 0.5826, 0.7842, 0.2592], ["O", 0.9425, 0.3371, 0.8175], ["Al", 0.6434, 0.6733, 0.8724], ["N", 0.6148, 0.567, 0.7075], ["N", 0.7829, 0.7505, 0.9653], ["O", 0.0022, 0.0934, 0.8043], ["Hf", 0.2311, 0.0916, 0.5761], ["Hf", 0.9303, 0.6955, 0.8681], ["Hf", 0.835, 0.1679, 0.8242], ["O", 0.3324, 0.9514, 0.504], ["Al", 0.6974, 0.2749, 0.13], ["Al", 0.8436, 0.7259, 0.3481], ["O", 0.1053, 0.7557, 0.899], ["O", 0.7353, 0.0437, 0.6935], ["N", 0.7744, 0.273, 0.9744], ["O", 0.6779, 0.7879, 0.7536], ["O", 0.7046, 0.6407, 0.2589], ["Al", 0.1308, 0.1892, 0.8786], ["O", 0.0057, 0.7876, 0.3777], ["O", 0.9024, 0.7616, 0.1663], ["Hf", 0.7265, 0.9351, 0.4876], ["Al", 0.7383, 0.6693, 0.649], ["O", 0.5262, 0.9918, 0.8062], ["O", 0.2783, 0.8885, 0.7851], ["O", 0.1254, 0.7041, 0.5545], ["Al", 0.6776, 0.9396, 0.8015], ["Al", 0.466, 0.9676, 0.4169], ["O", 0.3504, 0.6888, 0.4661], ["Hf", 0.808, 0.9321, 0.0811], ["O", 0.1427, 0.1732, 0.4478], ["N", 0.9092, 0.5674, 0.3344], ["Hf", 0.9798, 0.8303, 0.5681], ["O", 0.7663, 0.0099, 0.9194], ["O", 0.6862, 0.3034, 0.2965], ["O", 0.946, 0.838, 0.7511], ["O", 0.238, 0.1912, 0.1892], ["Hf", 0.749, 0.4757, 0.3367], ["Hf", 0.3775, 0.9902, 0.9178], ["O", 0.8626, 0.5949, 0.7292], ["O", 0.4394, 0.4503, 0.8674], ["O", 0.8066, 0.4255, 0.1522], ["N", 0.1956, 0.6504, 0.2455], ["O", 0.9211, 0.9814, 0.5066], ["O", 0.0884, 0.4169, 0.1476], ["Hf", 0.0794, 0.6004, 0.3882], ["O", 0.0366, 0.4944, 0.5619], ["Hf", 0.5753, 0.4404, 0.5617], ["Al", 0.2007, 0.5263, 0.1304], ["N", 0.3515, 0.849, 0.0141], ["O", 0.9384, 0.9921, 0.2247], ["O", 0.4797, 0.6736, 0.8943], ["O", 0.5199, 0.0941, 0.3167], ["O", 0.498, 0.2337, 0.8266], ["Hf", 0.8008, 0.609, 0.0935], ["O", 0.0346, 0.2146, 0.0061], ["Al", 0.4519, 0.5653, 0.7522], ["Al", 0.0176, 0.853, 0.2346], ["O", 0.9414, 0.5507, 0.9842], ["Hf", 0.0756, 0.0824, 0.1293], ["N", 0.402, 0.4384, 0.6262], ["Hf", 0.3398, 0.3131, 0.7561], ["O", 0.1974, 0.054, 0.9503], ["N", 0.997, 0.2155, 0.2572], ["N", 0.654, 0.5447, 0.9816], ["O", 0.6179, 0.8967, 0.1222], ["Hf", 0.2879, 0.7218, 0.8887], ["O", 0.3354, 0.4348, 0.1683], ["O", 0.5653, 0.8368, 0.4327], ["Hf", 0.3717, 0.2644, 0.0793], ["O", 0.2751, 0.5887, 0.0064], ["O", 0.3896, 0.1751, 0.6194], ["O", 0.1582, 0.9161, 0.1967], ["N", 0.4529, 0.6588, 0.1959], ["Hf", 0.5718, 0.1495, 0.6733], ["O", 0.7653, 0.4625, 0.5239], ["N", 0.5441, 0.3438, 0.0715], ["Al", 0.6331, 0.188, 0.3881], ["O", 0.4225, 0.8976, 0.27], ["O", 0.7092, 0.2797, 0.7379], ["Hf", 0.3724, 0.5605, 0.3421], ["O", 0.7002, 0.1117, 0.1429], ["O", 0.9849, 0.9548, 0.0036], ["N", 0.316, 0.6568, 0.7111], ["Hf", 0.6254, 0.3641, 0.8972], ["O", 0.1886, 0.4143, 0.7397], ["O", 0.2025, 0.1759, 0.7364], ["Hf", 0.939, 0.1393, 0.4145], ["O", 0.9175, 0.2605, 0.5465]]}, "run_times": ["r²SCAN and HSE06 on the channel's crystal in our DFT code (4 atoms): 11 s on 16 vCPUs (Intel Xeon).", "melt, quench and vibrations of the glass with PET-MAD, 6 runs (107 atoms): 1,385 to 3,462 s each on 4 vCPUs (AMD EPYC, Intel Xeon).", "r²SCAN relaxation of the glass in our DFT code, 6 runs (107 atoms): 176 to 462 s each on 16 vCPUs (AMD EPYC, Intel Xeon).", "levels of the glass in our DFT code, once with HSE06 and twice with dielectric-dependent PBE0, 6 runs (107 atoms): 370 to 725 s each on 16 vCPUs (AMD EPYC, Intel Xeon).", "melt and quench of the insulator on the channel with PET-MAD, 10 runs (291 atoms): 1,362 to 1,567 s each on 16 vCPUs (AMD EPYC).", "r²SCAN relaxation of the stack in our DFT code, 10 runs (381 atoms): 504 to 1,273 s each on 16 vCPUs (Intel Xeon)."]}